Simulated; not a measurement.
{"formula": "CsReOF6", "space_group": "P2_1/c", "property": "Bader charges", "method": {"name": "r²SCAN, with Bader's analysis of the density", "program": "our DFT code", "known_error": "In our tests on over 100 crystals, our DFT code's and VASP's mean charges of an element differed by 0.01 e in the median, and by about 0.3 e at most, in perchlorates, where our DFT code's match a calculation with all the electrons."}, "notes": ["Sites are numbered by element in the order of the structure's list, and are given only where an element's atoms differ by 0.05 e or more.", "A Bader charge is not an oxidation state: in a salt it's usually smaller, and in an alloy it also counts how the atoms share the space.", "Our own script averages the atoms' charges, and gives any maximum of the density on a bond between two like atoms of a non-metal or metalloid to those atoms.", "The values leave out spin–orbit coupling.", "The remaining notes are on the crystal's structure and ground state.", "The gap of a halide in r²SCAN is typically 25 to 35% too narrow, by our tests.", "With spin–orbit coupling a gap in r²SCAN is usually too narrow, so it needn't be nearer the real one than the gap without."], "caution": "The crystal's structure or ground state is in some doubt; see the notes after the results.", "structure": {"cell": {"a": 8, "b": 7.17, "c": 10.706, "beta": 92.62}, "sites": [["Cs", "4e", 0.2134, 0.2325, 0.496], ["Re", "4e", 0.2809, 0.7069, 0.7464], ["O", "4e", 0.4195, 0.7335, 0.6349], ["F", "4e", 0.1095, 0.6123, 0.6328], ["F", "4e", 0.1239, 0.6673, 0.8754], ["F", "4e", 0.1435, 0.5901, 0.1915], ["F", "4e", 0.2949, 0.0606, 0.2437], ["F", "4e", 0.3502, 0.579, 0.3393], ["F", "4e", 0.4456, 0.6299, 0.87]], "relaxed_in": "r²SCAN", "starting_structure": "a calculated one from the Materials Project"}, "values": {"mean_charges_e": {"Cs": 0.97, "Re": 3.39, "O": -0.67, "F": -0.62}, "charges_of_unlike_sites_e": {"F1": -0.61, "F2": -0.67, "F3": -0.6, "F4": -0.62, "F5": -0.59, "F6": -0.6}, "mean_basin_volumes_Å3": {"Cs": 36.1, "Re": 8.0, "O": 16.4, "F": 15.0}}, "ground_state": {"method": "r²SCAN", "program": "our DFT code", "energy_above_hull_meV_per_atom": 0, "magnetic_order": "none"}, "notes_on_the_results": {"notes": ["The remaining notes are on the crystal's structure and ground state.", "The crystal's relaxation moved far from the starting structure.", "The ground state's band edges weren't searched for again with spin–orbit coupling, so its gap with that may be too wide."]}, "run_times": {"this_property": ["Our DFT code, r²SCAN single point with Bader charges (36 atoms, 72 k-points): 25 s on 16 vCPUs (AMD EPYC)."]}}